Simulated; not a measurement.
{"formula": "Tl3Mn2CrS6", "space_group": "C2/m", "property": "electric field gradients and quadrupole couplings", "method": {"name": "r²SCAN", "program": "dft", "known_error": "In our tests on 74 crystals, none a known magnet or with a U, 83 quadrupole couplings lay typically 10% from the measured ones, but small ones can be far off, and in four salts with nearly degenerate d orbitals Fe's Mössbauer splittings were mostly 1.6 to 3 times too large."}, "notes": ["The gradients are for atoms at rest. Vzz is the tensor's principal value of largest size. A coupling is the size of eQVzz/h, for the isotope's tabulated quadrupole moment Q (Stone, IAEA, INDC(NDS)-0833, 2021). A site's number counts its element's sites in the structure's order.", "Spin–orbit coupling is left out, which can move the gradients at and beside Tl. In our tests it moved some heavy elements' by next to nothing, and Bi's in Bi₂Se₃ by over half.", "We haven't compared a gradient at Tl1 and Tl2 with measurement, so the known error doesn't cover it.", "The gradients are those of the magnetic state, whose order, uneven filling of the orbitals or slight distortion can give a site a gradient or an asymmetry that the structure's symmetry forbids. Where it makes a site's atoms differ, the largest is given. An NQR line leaves out the hyperfine field of that order, which would split it.", "The remaining notes are on the crystal's structure and ground state.", "Without a U, r²SCAN can turn an insulating sulfide or selenide with moments into a metal, as r²SCAN did GaV₄S₈ in our tests, though most such metals had no gap in HSE06 either.", "r²SCAN can give a metal moments that are too large, or that the real one lacks, and can choose the wrong order."], "values": {"sites": {"Tl1": {"Vzz_1e21_V_per_m2": -10.2, "asymmetry": 0.46}, "Tl2": {"Vzz_1e21_V_per_m2": -9.8, "asymmetry": 0.04}, "Mn": {"Vzz_1e21_V_per_m2": 0.82, "asymmetry": 0.18, "Vzz_axis": "at 52° to its shortest bond (to S)", "isotope": "55Mn", "quadrupole_coupling_size_MHz": 6.52, "highest_NQR_line_MHz": 1.94}, "Cr": {"Vzz_1e21_V_per_m2": 0.6, "asymmetry": 0.02, "isotope": "53Cr", "quadrupole_coupling_size_MHz": 2.19, "highest_NQR_line_MHz": 1.1}, "S1": {"Vzz_1e21_V_per_m2": 1.32, "asymmetry": 0.74, "isotope": "33S", "quadrupole_coupling_size_MHz": 2.21, "highest_NQR_line_MHz": 1.2}, "S2": {"Vzz_1e21_V_per_m2": -1.59, "asymmetry": 0.29, "isotope": "33S", "quadrupole_coupling_size_MHz": 2.67, "highest_NQR_line_MHz": 1.35}}}, "structure": {"cell": {"a": 6.271, "b": 10.926, "c": 7.624, "beta": 105.82}, "sites": [["Tl", "2a", 0, 0, 0], ["Tl", "4g", 0, 0.3327, 0], ["Mn", "4h", 0, 0.1663, 0.5], ["Cr", "2d", 0, 0.5, 0.5], ["S", "4i", 0.2315, 0, 0.6794], ["S", "8j", 0.2244, 0.3356, 0.6757]], "relaxed_in": "r²SCAN", "starting_structure": "a calculated one from the Alexandria database"}, "ground_state": {"method": "r²SCAN", "program": "dft", "energy_above_hull_meV_per_atom": 22, "magnetic_order": "ferromagnetic"}, "notes_on_the_results": {"notes": ["By Löwdin's projections, Mn's d orbitals hold 5.31 electrons, and dxy + dx²−y² − (dxz + dyz)/2 − dz² is +0.01, with z along the axis of Vzz. These counts move charge from anions to cations, so they compare only between sites with like neighbours, and to about 0.03 electron. A positive imbalance makes Vzz more positive, but uneven p orbitals, which aren't counted, often outweigh it.", "At Tl1, Tl2, Cr, S1 and S2, a coarser mesh of k-points may change the gradient by up to a quarter, or by 0.04 × 10²¹ V/m² where it is small."]}, "run_times": {"this_property": ["r²SCAN single point with electric field gradients, 2 runs (12 atoms, spin-polarised): 67 s (384 k-points) and 82 s (800 k-points) on 16 vCPUs (Intel Xeon).", "r²SCAN single point (12 atoms, 8×8×8 k-mesh, spin-polarised): 1.9 min on 16 vCPUs (Intel Xeon).", "Together these used 70 vCPU-minutes."]}}